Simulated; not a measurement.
{"material": "amorphous Zr₀.₈Be₀.₂O₁.₈ on GaN", "family": "amorphous insulators on GaN and silicon carbide", "design": {"channel": "GaN", "host": "Zr", "guest": "Be", "share": 0.2, "nitrogen": 0}, "what": "one periodic stack of amorphous Zr₀.₈Be₀.₂O₁.₈ and GaN(0001), with two interfaces", "formula": "Be8Ga120Zr32H18N120O81", "method": "Quenched from the melt with the learned potential PET-MAD, and partly relaxed in r²SCAN with the channel's inner planes held. The barriers use this stack's line-up, HSE06 edges for the channel, and dielectric-dependent PBE0 edges for the vibrating glass. The channel is two mirrored halves, whose backs are capped with hydrogen and face each other across a gap.", "check_against_measurements": {"summary": "Barriers for holes were compared with 18 photoemission values from three groups, mostly of simple oxides on GaN. A change of insulator within one group's values was 0.63 eV off, against 1.03 eV for predicting no change, but among the metal oxides alone it was hardly better than predicting no change. Barriers for electrons failed the same check (1.6 eV off, no better than no change), and oxynitrides, the interface's own dipole and the other properties are unchecked.", "properties": {"barrier for holes": {"bar": "missed, with an error in a change of 0.63 eV, where 0.5 was allowed and predicting no change gives 1.03", "least_change_taken_as_resolved": "0.65 eV"}}, "failed": {"barrier for electrons": "an error in a change of 1.63 eV, against a bar of 0.50 and 1.60 for predicting no change"}}, "known_limit": "Against 12 measured cases on GaN and SiC, ten of this method's conduction edges were within about 0.8 eV, as often high as low. MgO's was about 3 eV too low, and that of an oxide of Al and Ti 1.5 eV too high. So a change in the barrier for electrons between insulators was no better than predicting none.", "caveats": ["By our own rule, a cell is partly crystallised if its cations' strongest Bragg peak is over half a perfect crystal's. Glassy ones have 0.15 to 0.4 of it, and some lie between.", "The hybrid's gaps of these glasses can miss those of real films by about 2 eV either way. Silica's is 9.9 eV against a measured 8.9 (Afanas'ev and Stesmans, 2000), and MgO's barriers on GaN are 2.3 eV for holes and 0.1 for electrons, against a measured 1.2 and 2.8 (Supardan and colleagues, 2019)."], "against_photoemission": "This very pair wasn't compared. In the check's ZrO₂ on GaN, the insulator's conduction edge over the channel's valence edge is 0.32 eV below one group's measured value, and the barrier for holes is 0.75 eV above one group's measured value. This design may miss by another amount.", "quench_ps": 13.8, "partly_crystallised": false, "strongest_bragg_peak_of_the_cations": 0.427, "barriers_ev": {"electrons": 1.177, "holes": 1.306}, "r2scan_gap_at_one_k_point_ev": 2.429, "largest_force_left_ev_angstrom": 0.067, "structure_from_learned_potential": {"lattice_angstrom": [[9.567, 5.524, 0.0], [-9.567, 5.524, 0.0], [0.0, 0.0, 44.548]], "sites_fractional": [["Ga", 0.9965, 0.5018, 0.6293], ["Ga", 0.1637, 0.8356, 0.6322], ["Ga", 0.9982, 0.9998, 0.6291], ["Ga", 0.1634, 0.3293, 0.6304], ["Ga", 0.3269, 0.6665, 0.6311], ["Ga", 0.3301, 0.1652, 0.6236], ["Ga", 0.4908, 0.4938, 0.6283], ["Ga", 0.6607, 0.8265, 0.6303], ["Ga", 0.4952, 0.9997, 0.6315], ["Ga", 0.6643, 0.3429, 0.6305], ["Ga", 0.8308, 0.6666, 0.6302], ["Ga", 0.8301, 0.1665, 0.6325], ["N", 0.1637, 0.6697, 0.6162], ["N", 0.3302, 0.9953, 0.6148], ["N", 0.161, 0.1651, 0.6134], ["N", 0.3263, 0.5002, 0.6159], ["N", 0.4962, 0.8332, 0.6164], ["N", 0.4985, 0.3341, 0.6132], ["N", 0.6612, 0.6614, 0.6154], ["N", 0.8269, 0.9973, 0.6167], ["N", 0.6638, 0.1694, 0.6181], ["N", 0.8335, 0.5043, 0.6142], ["N", 0.9982, 0.8331, 0.6158], ["N", 0.9972, 0.3326, 0.6166], ["Ga", 0.1663, 0.6675, 0.5722], ["Ga", 0.3329, 0.9976, 0.5713], ["Ga", 0.165, 0.1666, 0.5705], ["Ga", 0.3321, 0.5002, 0.5718], ["Ga", 0.4994, 0.8332, 0.5723], ["Ga", 0.5014, 0.3345, 0.5704], ["Ga", 0.6665, 0.6661, 0.5717], ["Ga", 0.8323, 0.9999, 0.5723], ["Ga", 0.6664, 0.1671, 0.573], ["Ga", 0.8334, 0.5008, 0.5713], ["Ga", 0.0002, 0.833, 0.572], ["Ga", 0.9996, 0.3331, 0.5723], ["N", 0.0, 0.5, 0.5572], ["N", 0.1667, 0.8333, 0.5572], ["N", 0.0, 0.0, 0.5572], ["N", 0.1667, 0.3333, 0.5572], ["N", 0.3333, 0.6667, 0.5572], ["N", 0.3333, 0.1667, 0.5572], ["N", 0.5, 0.5, 0.5572], ["N", 0.6667, 0.8333, 0.5572], ["N", 0.5, 0.0, 0.5572], ["N", 0.6667, 0.3333, 0.5572], ["N", 0.8333, 0.6667, 0.5572], ["N", 0.8333, 0.1667, 0.5572], ["Ga", 0.0, 0.5, 0.5132], ["Ga", 0.1667, 0.8333, 0.5132], ["Ga", 0.0, 0.0, 0.5132], ["Ga", 0.1667, 0.3333, 0.5132], ["Ga", 0.3333, 0.6667, 0.5132], ["Ga", 0.3333, 0.1667, 0.5132], ["Ga", 0.5, 0.5, 0.5132], ["Ga", 0.6667, 0.8333, 0.5132], ["Ga", 0.5, 0.0, 0.5132], ["Ga", 0.6667, 0.3333, 0.5132], ["Ga", 0.8333, 0.6667, 0.5132], ["Ga", 0.8333, 0.1667, 0.5132], ["N", 0.1667, 0.6667, 0.4989], ["N", 0.3333, 1.0, 0.4989], ["N", 0.1667, 0.1667, 0.4989], ["N", 0.3333, 0.5, 0.4989], ["N", 0.5, 0.8333, 0.4989], ["N", 0.5, 0.3333, 0.4989], ["N", 0.6667, 0.6667, 0.4989], ["N", 0.8333, 1.0, 0.4989], ["N", 0.6667, 0.1667, 0.4989], ["N", 0.8333, 0.5, 0.4989], ["N", 0.0, 0.8333, 0.4989], ["N", 1.0, 0.3333, 0.4989], ["Ga", 0.1667, 0.6667, 0.4549], ["Ga", 0.3333, 1.0, 0.4549], ["Ga", 0.1667, 0.1667, 0.4549], ["Ga", 0.3333, 0.5, 0.4549], ["Ga", 0.5, 0.8333, 0.4549], ["Ga", 0.5, 0.3333, 0.4549], ["Ga", 0.6667, 0.6667, 0.4549], ["Ga", 0.8333, 1.0, 0.4549], ["Ga", 0.6667, 0.1667, 0.4549], ["Ga", 0.8333, 0.5, 0.4549], ["Ga", 0.0, 0.8333, 0.4549], ["Ga", 1.0, 0.3333, 0.4549], ["N", 0.0, 0.5, 0.4406], ["N", 0.1667, 0.8333, 0.4406], ["N", 0.0, 0.0, 0.4406], ["N", 0.1667, 0.3333, 0.4406], ["N", 0.3333, 0.6667, 0.4406], ["N", 0.3333, 0.1667, 0.4406], ["N", 0.5, 0.5, 0.4406], ["N", 0.6667, 0.8333, 0.4406], ["N", 0.5, 0.0, 0.4406], ["N", 0.6667, 0.3333, 0.4406], ["N", 0.8333, 0.6667, 0.4406], ["N", 0.8333, 0.1667, 0.4406], ["Ga", 0.0, 0.5, 0.3966], ["Ga", 0.1667, 0.8333, 0.3966], ["Ga", 0.0, 0.0, 0.3966], ["Ga", 0.1667, 0.3333, 0.3966], ["Ga", 0.3333, 0.6667, 0.3966], ["Ga", 0.3333, 0.1667, 0.3966], ["Ga", 0.5, 0.5, 0.3966], ["Ga", 0.6667, 0.8333, 0.3966], ["Ga", 0.5, 0.0, 0.3966], ["Ga", 0.6667, 0.3333, 0.3966], ["Ga", 0.8333, 0.6667, 0.3966], ["Ga", 0.8333, 0.1667, 0.3966], ["N", 0.1667, 0.6667, 0.3823], ["N", 0.3333, 1.0, 0.3823], ["N", 0.1667, 0.1667, 0.3823], ["N", 0.3333, 0.5, 0.3823], ["N", 0.5, 0.8333, 0.3823], ["N", 0.5, 0.3333, 0.3823], ["N", 0.6667, 0.6667, 0.3823], ["N", 0.8333, 1.0, 0.3823], ["N", 0.6667, 0.1667, 0.3823], ["N", 0.8333, 0.5, 0.3823], ["N", 0.0, 0.8333, 0.3823], ["N", 1.0, 0.3333, 0.3823], ["H", 0.3333, 1.0, 0.3594], ["H", 0.1667, 0.1667, 0.3594], ["H", 0.3333, 0.5, 0.3594], ["H", 0.5, 0.8333, 0.3594], ["H", 0.6667, 0.6667, 0.3594], ["H", 0.6667, 0.1667, 0.3594], ["H", 0.8333, 0.5, 0.3594], ["H", 0.0, 0.8333, 0.3594], ["H", 1.0, 0.3333, 0.3594], ["Ga", 0.9933, 0.4953, 0.9983], ["Ga", 0.1746, 0.8328, 0.9992], ["Ga", 0.0056, 0.9972, 0.9984], ["Ga", 0.1655, 0.339, 0.0003], ["Ga", 0.3389, 0.6681, 0.0022], ["Ga", 0.3379, 0.1685, 0.9967], ["Ga", 0.4963, 0.4962, 0.0008], ["Ga", 0.6742, 0.8333, 0.9992], ["Ga", 0.5098, 0.002, 0.9995], ["Ga", 0.667, 0.3347, 0.0019], ["Ga", 0.8333, 0.6641, 0.9991], ["Ga", 0.839, 0.1668, 0.0027], ["N", 0.1656, 0.662, 0.0129], ["N", 0.3402, 0.0032, 0.013], ["N", 0.1705, 0.1704, 0.0119], ["N", 0.3339, 0.5001, 0.0156], ["N", 0.508, 0.8356, 0.0147], ["N", 0.4971, 0.3305, 0.0148], ["N", 0.6654, 0.6632, 0.0136], ["N", 0.8402, 0.9982, 0.0146], ["N", 0.6708, 0.1688, 0.0146], ["N", 0.834, 0.5013, 0.0152], ["N", 0.004, 0.8292, 0.0136], ["N", 0.0005, 0.3364, 0.0157], ["Ga", 0.1655, 0.6657, 0.0576], ["Ga", 0.3345, 0.0012, 0.0574], ["Ga", 0.1676, 0.1672, 0.057], ["Ga", 0.3334, 0.4997, 0.0588], ["Ga", 0.5018, 0.8342, 0.0583], ["Ga", 0.4988, 0.3324, 0.0583], ["Ga", 0.6667, 0.6662, 0.0578], ["Ga", 0.8345, 0.9991, 0.0583], ["Ga", 0.6669, 0.1668, 0.0585], ["Ga", 0.8341, 0.5008, 0.0584], ["Ga", 0.0004, 0.8325, 0.0576], ["Ga", 0.0005, 0.3346, 0.0587], ["N", 0.0, 0.5, 0.0727], ["N", 0.1667, 0.8333, 0.0727], ["N", 0.0, 0.0, 0.0727], ["N", 0.1667, 0.3333, 0.0727], ["N", 0.3333, 0.6667, 0.0727], ["N", 0.3333, 0.1667, 0.0727], ["N", 0.5, 0.5, 0.0727], ["N", 0.6667, 0.8333, 0.0727], ["N", 0.5, 0.0, 0.0727], ["N", 0.6667, 0.3333, 0.0727], ["N", 0.8333, 0.6667, 0.0727], ["N", 0.8333, 0.1667, 0.0727], ["Ga", 0.0, 0.5, 0.1166], ["Ga", 0.1667, 0.8333, 0.1166], ["Ga", 0.0, 0.0, 0.1166], ["Ga", 0.1667, 0.3333, 0.1166], ["Ga", 0.3333, 0.6667, 0.1166], ["Ga", 0.3333, 0.1667, 0.1166], ["Ga", 0.5, 0.5, 0.1166], ["Ga", 0.6667, 0.8333, 0.1166], ["Ga", 0.5, 0.0, 0.1166], ["Ga", 0.6667, 0.3333, 0.1166], ["Ga", 0.8333, 0.6667, 0.1166], ["Ga", 0.8333, 0.1667, 0.1166], ["N", 0.1667, 0.6667, 0.131], ["N", 0.3333, 1.0, 0.131], ["N", 0.1667, 0.1667, 0.131], ["N", 0.3333, 0.5, 0.131], ["N", 0.5, 0.8333, 0.131], ["N", 0.5, 0.3333, 0.131], ["N", 0.6667, 0.6667, 0.131], ["N", 0.8333, 1.0, 0.131], ["N", 0.6667, 0.1667, 0.131], ["N", 0.8333, 0.5, 0.131], ["N", 0.0, 0.8333, 0.131], ["N", 1.0, 0.3333, 0.131], ["Ga", 0.1667, 0.6667, 0.1749], ["Ga", 0.3333, 1.0, 0.1749], ["Ga", 0.1667, 0.1667, 0.1749], ["Ga", 0.3333, 0.5, 0.1749], ["Ga", 0.5, 0.8333, 0.1749], ["Ga", 0.5, 0.3333, 0.1749], ["Ga", 0.6667, 0.6667, 0.1749], ["Ga", 0.8333, 1.0, 0.1749], ["Ga", 0.6667, 0.1667, 0.1749], ["Ga", 0.8333, 0.5, 0.1749], ["Ga", 0.0, 0.8333, 0.1749], ["Ga", 1.0, 0.3333, 0.1749], ["N", 0.0, 0.5, 0.1893], ["N", 0.1667, 0.8333, 0.1893], ["N", 0.0, 0.0, 0.1893], ["N", 0.1667, 0.3333, 0.1893], ["N", 0.3333, 0.6667, 0.1893], ["N", 0.3333, 0.1667, 0.1893], ["N", 0.5, 0.5, 0.1893], ["N", 0.6667, 0.8333, 0.1893], ["N", 0.5, 0.0, 0.1893], ["N", 0.6667, 0.3333, 0.1893], ["N", 0.8333, 0.6667, 0.1893], ["N", 0.8333, 0.1667, 0.1893], ["Ga", 0.0, 0.5, 0.2332], ["Ga", 0.1667, 0.8333, 0.2332], ["Ga", 0.0, 0.0, 0.2332], ["Ga", 0.1667, 0.3333, 0.2332], ["Ga", 0.3333, 0.6667, 0.2332], ["Ga", 0.3333, 0.1667, 0.2332], ["Ga", 0.5, 0.5, 0.2332], ["Ga", 0.6667, 0.8333, 0.2332], ["Ga", 0.5, 0.0, 0.2332], ["Ga", 0.6667, 0.3333, 0.2332], ["Ga", 0.8333, 0.6667, 0.2332], ["Ga", 0.8333, 0.1667, 0.2332], ["N", 0.1667, 0.6667, 0.2476], ["N", 0.3333, 1.0, 0.2476], ["N", 0.1667, 0.1667, 0.2476], ["N", 0.3333, 0.5, 0.2476], ["N", 0.5, 0.8333, 0.2476], ["N", 0.5, 0.3333, 0.2476], ["N", 0.6667, 0.6667, 0.2476], ["N", 0.8333, 1.0, 0.2476], ["N", 0.6667, 0.1667, 0.2476], ["N", 0.8333, 0.5, 0.2476], ["N", 0.0, 0.8333, 0.2476], ["N", 1.0, 0.3333, 0.2476], ["H", 0.3333, 1.0, 0.2705], ["H", 0.1667, 0.1667, 0.2705], ["H", 0.3333, 0.5, 0.2705], ["H", 0.5, 0.8333, 0.2705], ["H", 0.6667, 0.6667, 0.2705], ["H", 0.6667, 0.1667, 0.2705], ["H", 0.8333, 0.5, 0.2705], ["H", 0.0, 0.8333, 0.2705], ["H", 1.0, 0.3333, 0.2705], ["O", 0.233, 0.8195, 0.8466], ["Zr", 0.7346, 0.0159, 0.9316], ["O", 0.1025, 0.2037, 0.7402], ["O", 0.3427, 0.2359, 0.7666], ["O", 0.1743, 0.294, 0.6711], ["O", 0.6461, 0.5873, 0.8512], ["O", 0.0512, 0.148, 0.8525], ["O", 0.7271, 0.8482, 0.9584], ["O", 0.2727, 0.6845, 0.7917], ["O", 0.3523, 0.9613, 0.9026], ["O", 0.8739, 0.1857, 0.7428], ["O", 0.1598, 0.497, 0.8367], ["Zr", 0.9443, 0.951, 0.8814], ["Zr", 0.9773, 0.333, 0.9311], ["Zr", 0.6044, 0.7191, 0.8803], ["O", 0.968, 0.5892, 0.8482], ["O", 0.0611, 0.8027, 0.904], ["O", 0.4216, 0.2993, 0.8908], ["Be", 0.7994, 0.495, 0.9458], ["Zr", 0.3322, 0.0514, 0.6958], ["O", 0.0738, 0.0288, 0.7893], ["Zr", 0.075, 0.5903, 0.806], ["O", 0.5098, 0.237, 0.8092], ["Zr", 0.23, 0.2631, 0.877], ["O", 0.2365, 0.8514, 0.9585], ["O", 0.7172, 0.4558, 0.9112], ["Zr", 0.6704, 0.917, 0.8177], ["Zr", 0.4214, 0.8798, 0.767], ["Be", 0.2259, 0.1685, 0.7376], ["O", 0.5681, 0.015, 0.8333], ["Zr", 0.1414, 0.9328, 0.8154], ["O", 0.4462, 0.5058, 0.7848], ["Zr", 0.0122, 0.2808, 0.8287], ["O", 0.1798, 0.3611, 0.7889], ["O", 0.7598, 0.896, 0.855], ["O", 0.6056, 0.0725, 0.7786], ["O", 0.291, 0.0925, 0.844], ["O", 0.4923, 0.7246, 0.8437], ["O", 0.5736, 0.2168, 0.8677], ["Zr", 0.6821, 0.1838, 0.7372], ["O", 0.8976, 0.9653, 0.7224], ["O", 0.3374, 0.2628, 0.7127], ["O", 0.5771, 0.9609, 0.7302], ["O", 0.4786, 0.5532, 0.9055], ["Be", 0.3185, 0.3535, 0.78], ["O", 0.9416, 0.3733, 0.7987], ["O", 0.168, 0.0041, 0.7237], ["O", 0.4614, 0.4638, 0.6699], ["O", 0.6922, 0.4093, 0.6688], ["O", 0.3212, 0.9825, 0.7859], ["Zr", 0.9983, 0.1583, 0.6964], ["Be", 0.3946, 0.1501, 0.7855], ["O", 0.5533, 0.9923, 0.9588], ["Zr", 0.5196, 0.3556, 0.8461], ["O", 0.9817, 0.5134, 0.6705], ["O", 0.0162, 0.7333, 0.7981], ["Zr", 0.395, 0.8455, 0.9324], ["Zr", 0.7008, 0.2351, 0.8106], ["O", 0.0467, 0.9736, 0.9593], ["O", 0.1634, 0.8578, 0.6745], ["O", 0.8511, 0.1707, 0.674], ["Zr", 0.4104, 0.0158, 0.859], ["Zr", 0.9769, 0.8467, 0.7027], ["O", 0.5357, 0.6779, 0.7233], ["Zr", 0.4884, 0.8192, 0.6971], ["O", 0.4502, 0.4653, 0.9594], ["Zr", 0.1372, 0.6271, 0.7036], ["O", 0.9365, 0.4677, 0.9573], ["Zr", 0.9239, 0.0305, 0.7659], ["Be", 0.3273, 0.3101, 0.6803], ["O", 0.5959, 0.4622, 0.7323], ["Zr", 0.6312, 0.5989, 0.6942], ["Zr", 0.3189, 0.5239, 0.9321], ["O", 0.4699, 0.9813, 0.6738], ["O", 0.9031, 0.0772, 0.9075], ["Zr", 0.8281, 0.5353, 0.7468], ["O", 0.7711, 0.8453, 0.7847], ["O", 0.7901, 0.6995, 0.7306], ["O", 0.6588, 0.3653, 0.9617], ["O", 0.3493, 0.3905, 0.8409], ["O", 0.8399, 0.2556, 0.8487], ["O", 0.8518, 0.103, 0.8032], ["O", 0.8668, 0.1681, 0.962], ["Zr", 0.0475, 0.3665, 0.7553], ["O", 0.565, 0.8638, 0.9065], ["O", 0.3147, 0.7861, 0.7276], ["Zr", 0.1858, 0.9775, 0.9323], ["O", 0.1268, 0.4504, 0.7165], ["O", 0.4928, 0.167, 0.727], ["O", 0.1536, 0.3928, 0.9608], ["O", 0.2674, 0.6624, 0.9075], ["O", 0.8139, 0.6475, 0.9572], ["O", 0.8084, 0.3841, 0.7166], ["Zr", 0.5167, 0.3625, 0.9321], ["Zr", 0.8289, 0.6424, 0.8277], ["O", 0.6173, 0.7798, 0.6708], ["O", 0.3057, 0.6768, 0.6731], ["O", 0.7292, 0.4201, 0.8354], ["O", 0.3751, 0.6853, 0.9611], ["O", 0.996, 0.6808, 0.7182], ["O", 0.1673, 0.3642, 0.9044], ["O", 0.0266, 0.5458, 0.7594], ["O", 0.743, 0.5848, 0.7859], ["O", 0.7271, 0.3333, 0.7695], ["O", 0.1466, 0.0758, 0.8983], ["Be", 0.7858, 0.7591, 0.9415], ["O", 0.9868, 0.4722, 0.8981], ["Zr", 0.7882, 0.3605, 0.881], ["Zr", 0.3578, 0.58, 0.8154], ["Zr", 0.1171, 0.6851, 0.8821], ["O", 0.8237, 0.7036, 0.6713], ["O", 0.9685, 0.8454, 0.8446], ["O", 0.5221, 0.7767, 0.7856], ["Zr", 0.6238, 0.6619, 0.7629], ["Be", 0.4685, 0.3042, 0.733], ["O", 0.0036, 0.0051, 0.6707], ["Be", 0.827, 0.4325, 0.6835], ["O", 0.3572, 0.171, 0.9532], ["O", 0.3399, 0.1776, 0.6641], ["O", 0.7871, 0.7866, 0.9063], ["O", 0.7746, 0.2216, 0.9128]]}, "structure_after_r2scan": {"lattice_angstrom": [[9.567, 5.524, 0.0], [-9.567, 5.524, 0.0], [0.0, 0.0, 44.548]], "sites_fractional": [["Ga", 0.9959, 0.5006, 0.6294], ["Ga", 0.1642, 0.8353, 0.6322], ["Ga", 0.9984, 0.9992, 0.6289], ["Ga", 0.1639, 0.3289, 0.6308], ["Ga", 0.328, 0.6668, 0.6309], ["Ga", 0.331, 0.1648, 0.6243], ["Ga", 0.4924, 0.4933, 0.6284], ["Ga", 0.6609, 0.8273, 0.6302], ["Ga", 0.4961, 0.9998, 0.6312], ["Ga", 0.6653, 0.3371, 0.6302], ["Ga", 0.8301, 0.6664, 0.6303], ["Ga", 0.8314, 0.166, 0.632], ["N", 0.1636, 0.6688, 0.6163], ["N", 0.3304, 0.9951, 0.615], ["N", 0.162, 0.1649, 0.6137], ["N", 0.3274, 0.4997, 0.6163], ["N", 0.4963, 0.8328, 0.6163], ["N", 0.4996, 0.3332, 0.6135], ["N", 0.6612, 0.6619, 0.6155], ["N", 0.828, 0.9968, 0.6166], ["N", 0.6647, 0.1658, 0.6171], ["N", 0.8328, 0.5037, 0.6146], ["N", 0.9982, 0.8322, 0.616], ["N", 0.9985, 0.3327, 0.6166], ["Ga", 0.1663, 0.6674, 0.5722], ["Ga", 0.3329, 0.9978, 0.5713], ["Ga", 0.1653, 0.1667, 0.5707], ["Ga", 0.3321, 0.5001, 0.572], ["Ga", 0.4994, 0.8334, 0.5722], ["Ga", 0.5014, 0.3343, 0.5706], ["Ga", 0.6664, 0.6662, 0.5717], ["Ga", 0.8323, 0.9998, 0.5722], ["Ga", 0.6665, 0.1665, 0.5726], ["Ga", 0.8334, 0.5009, 0.5715], ["Ga", 0.0002, 0.8328, 0.572], ["Ga", 0.9998, 0.3331, 0.5723], ["N", 0.0, 0.5, 0.5572], ["N", 0.1667, 0.8333, 0.5572], ["N", 0.0, 0.0, 0.5572], ["N", 0.1667, 0.3333, 0.5572], ["N", 0.3333, 0.6667, 0.5572], ["N", 0.3333, 0.1667, 0.5572], ["N", 0.5, 0.5, 0.5572], ["N", 0.6667, 0.8333, 0.5572], ["N", 0.5, 0.0, 0.5572], ["N", 0.6667, 0.3333, 0.5572], ["N", 0.8333, 0.6667, 0.5572], ["N", 0.8333, 0.1667, 0.5572], ["Ga", 0.0, 0.5, 0.5132], ["Ga", 0.1667, 0.8333, 0.5132], ["Ga", 0.0, 0.0, 0.5132], ["Ga", 0.1667, 0.3333, 0.5132], ["Ga", 0.3333, 0.6667, 0.5132], ["Ga", 0.3333, 0.1667, 0.5132], ["Ga", 0.5, 0.5, 0.5132], ["Ga", 0.6667, 0.8333, 0.5132], ["Ga", 0.5, 0.0, 0.5132], ["Ga", 0.6667, 0.3333, 0.5132], ["Ga", 0.8333, 0.6667, 0.5132], ["Ga", 0.8333, 0.1667, 0.5132], ["N", 0.1667, 0.6667, 0.4989], ["N", 0.3333, 1.0, 0.4989], ["N", 0.1667, 0.1667, 0.4989], ["N", 0.3333, 0.5, 0.4989], ["N", 0.5, 0.8333, 0.4989], ["N", 0.5, 0.3333, 0.4989], ["N", 0.6667, 0.6667, 0.4989], ["N", 0.8333, 1.0, 0.4989], ["N", 0.6667, 0.1667, 0.4989], ["N", 0.8333, 0.5, 0.4989], ["N", 0.0, 0.8333, 0.4989], ["N", 1.0, 0.3333, 0.4989], ["Ga", 0.1667, 0.6667, 0.4549], ["Ga", 0.3333, 1.0, 0.4549], ["Ga", 0.1667, 0.1667, 0.4549], ["Ga", 0.3333, 0.5, 0.4549], ["Ga", 0.5, 0.8333, 0.4549], ["Ga", 0.5, 0.3333, 0.4549], ["Ga", 0.6667, 0.6667, 0.4549], ["Ga", 0.8333, 1.0, 0.4549], ["Ga", 0.6667, 0.1667, 0.4549], ["Ga", 0.8333, 0.5, 0.4549], ["Ga", 0.0, 0.8333, 0.4549], ["Ga", 1.0, 0.3333, 0.4549], ["N", 0.0, 0.5, 0.4406], ["N", 0.1667, 0.8333, 0.4406], ["N", 0.0, 0.0, 0.4406], ["N", 0.1667, 0.3333, 0.4406], ["N", 0.3333, 0.6667, 0.4406], ["N", 0.3333, 0.1667, 0.4406], ["N", 0.5, 0.5, 0.4406], ["N", 0.6667, 0.8333, 0.4406], ["N", 0.5, 0.0, 0.4406], ["N", 0.6667, 0.3333, 0.4406], ["N", 0.8333, 0.6667, 0.4406], ["N", 0.8333, 0.1667, 0.4406], ["Ga", 0.0, 0.5, 0.3966], ["Ga", 0.1667, 0.8333, 0.3966], ["Ga", 0.0, 0.0, 0.3966], ["Ga", 0.1667, 0.3333, 0.3966], ["Ga", 0.3333, 0.6667, 0.3966], ["Ga", 0.3333, 0.1667, 0.3966], ["Ga", 0.5, 0.5, 0.3966], ["Ga", 0.6667, 0.8333, 0.3966], ["Ga", 0.5, 0.0, 0.3966], ["Ga", 0.6667, 0.3333, 0.3966], ["Ga", 0.8333, 0.6667, 0.3966], ["Ga", 0.8333, 0.1667, 0.3966], ["N", 0.1667, 0.6667, 0.3823], ["N", 0.3333, 1.0, 0.3823], ["N", 0.1667, 0.1667, 0.3823], ["N", 0.3333, 0.5, 0.3823], ["N", 0.5, 0.8333, 0.3823], ["N", 0.5, 0.3333, 0.3823], ["N", 0.6667, 0.6667, 0.3823], ["N", 0.8333, 1.0, 0.3823], ["N", 0.6667, 0.1667, 0.3823], ["N", 0.8333, 0.5, 0.3823], ["N", 0.0, 0.8333, 0.3823], ["N", 1.0, 0.3333, 0.3823], ["H", 0.3333, 1.0, 0.3594], ["H", 0.1667, 0.1667, 0.3594], ["H", 0.3333, 0.5, 0.3594], ["H", 0.5, 0.8333, 0.3594], ["H", 0.6667, 0.6667, 0.3594], ["H", 0.6667, 0.1667, 0.3594], ["H", 0.8333, 0.5, 0.3594], ["H", 0.0, 0.8333, 0.3594], ["H", 1.0, 0.3333, 0.3594], ["Ga", 0.9935, 0.4959, 0.9972], ["Ga", 0.1762, 0.8348, 0.9997], ["Ga", 0.006, 0.9985, 0.9983], ["Ga", 0.166, 0.3401, 0.9999], ["Ga", 0.3391, 0.6693, 0.0022], ["Ga", 0.3384, 0.1694, 0.997], ["Ga", 0.4969, 0.4976, 0.0009], ["Ga", 0.6743, 0.8343, 1.0], ["Ga", 0.5109, 0.0032, 0.9998], ["Ga", 0.6684, 0.3366, 0.0022], ["Ga", 0.8345, 0.6661, 0.9989], ["Ga", 0.8397, 0.1685, 0.0028], ["N", 0.1661, 0.6629, 0.0129], ["N", 0.3422, 0.0053, 0.0135], ["N", 0.1711, 0.1715, 0.0119], ["N", 0.3342, 0.5011, 0.0154], ["N", 0.5081, 0.8364, 0.015], ["N", 0.4981, 0.3321, 0.0148], ["N", 0.6665, 0.6643, 0.0138], ["N", 0.841, 0.9999, 0.0148], ["N", 0.6718, 0.1703, 0.0147], ["N", 0.8356, 0.5033, 0.015], ["N", 0.0053, 0.8312, 0.0136], ["N", 0.0017, 0.3382, 0.0154], ["Ga", 0.1653, 0.6654, 0.0575], ["Ga", 0.3348, 0.0015, 0.0577], ["Ga", 0.1675, 0.1674, 0.057], ["Ga", 0.3332, 0.4997, 0.0587], ["Ga", 0.5017, 0.8342, 0.0585], ["Ga", 0.4988, 0.3326, 0.0583], ["Ga", 0.6668, 0.6662, 0.0579], ["Ga", 0.8348, 0.9996, 0.0583], ["Ga", 0.667, 0.167, 0.0585], ["Ga", 0.8346, 0.5013, 0.0582], ["Ga", 0.0004, 0.8328, 0.0576], ["Ga", 0.0007, 0.3351, 0.0585], ["N", 0.0, 0.5, 0.0727], ["N", 0.1667, 0.8333, 0.0727], ["N", 0.0, 0.0, 0.0727], ["N", 0.1667, 0.3333, 0.0727], ["N", 0.3333, 0.6667, 0.0727], ["N", 0.3333, 0.1667, 0.0727], ["N", 0.5, 0.5, 0.0727], ["N", 0.6667, 0.8333, 0.0727], ["N", 0.5, 0.0, 0.0727], ["N", 0.6667, 0.3333, 0.0727], ["N", 0.8333, 0.6667, 0.0727], ["N", 0.8333, 0.1667, 0.0727], ["Ga", 0.0, 0.5, 0.1166], ["Ga", 0.1667, 0.8333, 0.1166], ["Ga", 0.0, 0.0, 0.1166], ["Ga", 0.1667, 0.3333, 0.1166], ["Ga", 0.3333, 0.6667, 0.1166], ["Ga", 0.3333, 0.1667, 0.1166], ["Ga", 0.5, 0.5, 0.1166], ["Ga", 0.6667, 0.8333, 0.1166], ["Ga", 0.5, 0.0, 0.1166], ["Ga", 0.6667, 0.3333, 0.1166], ["Ga", 0.8333, 0.6667, 0.1166], ["Ga", 0.8333, 0.1667, 0.1166], ["N", 0.1667, 0.6667, 0.131], ["N", 0.3333, 1.0, 0.131], ["N", 0.1667, 0.1667, 0.131], ["N", 0.3333, 0.5, 0.131], ["N", 0.5, 0.8333, 0.131], ["N", 0.5, 0.3333, 0.131], ["N", 0.6667, 0.6667, 0.131], ["N", 0.8333, 1.0, 0.131], ["N", 0.6667, 0.1667, 0.131], ["N", 0.8333, 0.5, 0.131], ["N", 0.0, 0.8333, 0.131], ["N", 1.0, 0.3333, 0.131], ["Ga", 0.1667, 0.6667, 0.1749], ["Ga", 0.3333, 1.0, 0.1749], ["Ga", 0.1667, 0.1667, 0.1749], ["Ga", 0.3333, 0.5, 0.1749], ["Ga", 0.5, 0.8333, 0.1749], ["Ga", 0.5, 0.3333, 0.1749], ["Ga", 0.6667, 0.6667, 0.1749], ["Ga", 0.8333, 1.0, 0.1749], ["Ga", 0.6667, 0.1667, 0.1749], ["Ga", 0.8333, 0.5, 0.1749], ["Ga", 0.0, 0.8333, 0.1749], ["Ga", 1.0, 0.3333, 0.1749], ["N", 0.0, 0.5, 0.1893], ["N", 0.1667, 0.8333, 0.1893], ["N", 0.0, 0.0, 0.1893], ["N", 0.1667, 0.3333, 0.1893], ["N", 0.3333, 0.6667, 0.1893], ["N", 0.3333, 0.1667, 0.1893], ["N", 0.5, 0.5, 0.1893], ["N", 0.6667, 0.8333, 0.1893], ["N", 0.5, 0.0, 0.1893], ["N", 0.6667, 0.3333, 0.1893], ["N", 0.8333, 0.6667, 0.1893], ["N", 0.8333, 0.1667, 0.1893], ["Ga", 0.0, 0.5, 0.2332], ["Ga", 0.1667, 0.8333, 0.2332], ["Ga", 0.0, 0.0, 0.2332], ["Ga", 0.1667, 0.3333, 0.2332], ["Ga", 0.3333, 0.6667, 0.2332], ["Ga", 0.3333, 0.1667, 0.2332], ["Ga", 0.5, 0.5, 0.2332], ["Ga", 0.6667, 0.8333, 0.2332], ["Ga", 0.5, 0.0, 0.2332], ["Ga", 0.6667, 0.3333, 0.2332], ["Ga", 0.8333, 0.6667, 0.2332], ["Ga", 0.8333, 0.1667, 0.2332], ["N", 0.1667, 0.6667, 0.2476], ["N", 0.3333, 1.0, 0.2476], ["N", 0.1667, 0.1667, 0.2476], ["N", 0.3333, 0.5, 0.2476], ["N", 0.5, 0.8333, 0.2476], ["N", 0.5, 0.3333, 0.2476], ["N", 0.6667, 0.6667, 0.2476], ["N", 0.8333, 1.0, 0.2476], ["N", 0.6667, 0.1667, 0.2476], ["N", 0.8333, 0.5, 0.2476], ["N", 0.0, 0.8333, 0.2476], ["N", 1.0, 0.3333, 0.2476], ["H", 0.3333, 1.0, 0.2705], ["H", 0.1667, 0.1667, 0.2705], ["H", 0.3333, 0.5, 0.2705], ["H", 0.5, 0.8333, 0.2705], ["H", 0.6667, 0.6667, 0.2705], ["H", 0.6667, 0.1667, 0.2705], ["H", 0.8333, 0.5, 0.2705], ["H", 0.0, 0.8333, 0.2705], ["H", 1.0, 0.3333, 0.2705], ["O", 0.239, 0.8305, 0.8485], ["Zr", 0.7355, 0.013, 0.9326], ["O", 0.1046, 0.2106, 0.74], ["O", 0.3408, 0.2424, 0.767], ["O", 0.176, 0.2945, 0.6716], ["O", 0.6499, 0.5988, 0.8519], ["O", 0.0532, 0.1566, 0.8523], ["O", 0.7266, 0.8489, 0.9594], ["O", 0.2724, 0.6954, 0.7917], ["O", 0.366, 0.9805, 0.905], ["O", 0.8757, 0.189, 0.7429], ["O", 0.1619, 0.509, 0.8371], ["Zr", 0.9382, 0.9716, 0.8797], ["Zr", 0.981, 0.3218, 0.9296], ["Zr", 0.6043, 0.729, 0.8801], ["O", 0.9711, 0.5973, 0.8482], ["O", 0.0788, 0.7897, 0.9073], ["O", 0.4294, 0.3085, 0.8913], ["Be", 0.805, 0.4971, 0.9461], ["Zr", 0.335, 0.0517, 0.6968], ["O", 0.0794, 0.0371, 0.7907], ["Zr", 0.0741, 0.5984, 0.8061], ["O", 0.5083, 0.2469, 0.8096], ["Zr", 0.2358, 0.2588, 0.8764], ["O", 0.2428, 0.8584, 0.9597], ["O", 0.7211, 0.4598, 0.9116], ["Zr", 0.6703, 0.9303, 0.8164], ["Zr", 0.4184, 0.8864, 0.7675], ["Be", 0.2281, 0.1757, 0.7378], ["O", 0.5679, 0.0224, 0.8347], ["Zr", 0.1444, 0.942, 0.8177], ["O", 0.4475, 0.513, 0.7849], ["Zr", 0.0131, 0.2918, 0.8293], ["O", 0.1817, 0.3732, 0.7886], ["O", 0.7571, 0.909, 0.8545], ["O", 0.6113, 0.0721, 0.7805], ["O", 0.2938, 0.1035, 0.8461], ["O", 0.4912, 0.7296, 0.8437], ["O", 0.5797, 0.2267, 0.8663], ["Zr", 0.6831, 0.1859, 0.7387], ["O", 0.9008, 0.9678, 0.7231], ["O", 0.3406, 0.2673, 0.7132], ["O", 0.5779, 0.9674, 0.7308], ["O", 0.488, 0.5664, 0.9062], ["Be", 0.3181, 0.3616, 0.78], ["O", 0.9416, 0.3771, 0.799], ["O", 0.1679, 0.0079, 0.7233], ["O", 0.4671, 0.4636, 0.6702], ["O", 0.6918, 0.3723, 0.6695], ["O", 0.3246, 0.9922, 0.7873], ["Zr", 0.9982, 0.1551, 0.6964], ["Be", 0.3936, 0.1588, 0.7861], ["O", 0.5583, 0.9921, 0.9593], ["Zr", 0.5253, 0.3694, 0.8466], ["O", 0.9843, 0.5098, 0.6708], ["O", 0.0203, 0.7466, 0.8], ["Zr", 0.3959, 0.8499, 0.9331], ["Zr", 0.6963, 0.2433, 0.8123], ["O", 0.0423, 0.9732, 0.9589], ["O", 0.1639, 0.8531, 0.6748], ["O", 0.8562, 0.1725, 0.6734], ["Zr", 0.4125, 0.0224, 0.861], ["Zr", 0.9748, 0.8466, 0.7031], ["O", 0.5358, 0.6853, 0.7241], ["Zr", 0.4914, 0.8269, 0.6974], ["O", 0.4529, 0.4672, 0.9596], ["Zr", 0.1413, 0.641, 0.7016], ["O", 0.9377, 0.4667, 0.9566], ["Zr", 0.9315, 0.0403, 0.7667], ["Be", 0.3296, 0.3102, 0.6805], ["O", 0.5974, 0.4642, 0.732], ["Zr", 0.6286, 0.6076, 0.6951], ["Zr", 0.3232, 0.5264, 0.9318], ["O", 0.4729, 0.9848, 0.6736], ["O", 0.9147, 0.1064, 0.9086], ["Zr", 0.8237, 0.5363, 0.7469], ["O", 0.7722, 0.8554, 0.7841], ["O", 0.7876, 0.7031, 0.7306], ["O", 0.6619, 0.3676, 0.9621], ["O", 0.3511, 0.3967, 0.8412], ["O", 0.8387, 0.2604, 0.8488], ["O", 0.8607, 0.1095, 0.8038], ["O", 0.8661, 0.1672, 0.9623], ["Zr", 0.0448, 0.3751, 0.7554], ["O", 0.5667, 0.8734, 0.9064], ["O", 0.316, 0.8015, 0.7269], ["Zr", 0.1832, 0.975, 0.9323], ["O", 0.139, 0.4756, 0.7193], ["O", 0.491, 0.167, 0.7289], ["O", 0.1554, 0.3897, 0.96], ["O", 0.2786, 0.6672, 0.9071], ["O", 0.816, 0.6514, 0.9569], ["O", 0.8172, 0.3843, 0.7183], ["Zr", 0.5192, 0.3623, 0.9333], ["Zr", 0.8332, 0.652, 0.8287], ["O", 0.6201, 0.7863, 0.6711], ["O", 0.3117, 0.6835, 0.6727], ["O", 0.7323, 0.4314, 0.8353], ["O", 0.3744, 0.6864, 0.9612], ["O", 0.9947, 0.6827, 0.7183], ["O", 0.1783, 0.3648, 0.9038], ["O", 0.0162, 0.5522, 0.7618], ["O", 0.7479, 0.5963, 0.7863], ["O", 0.7217, 0.335, 0.7704], ["O", 0.1399, 0.068, 0.8976], ["Be", 0.7902, 0.7661, 0.9419], ["O", 0.992, 0.4637, 0.8974], ["Zr", 0.7864, 0.3586, 0.8828], ["Zr", 0.3577, 0.5881, 0.8151], ["Zr", 0.1219, 0.6762, 0.8819], ["O", 0.8184, 0.6959, 0.6717], ["O", 0.9703, 0.8547, 0.8469], ["O", 0.5209, 0.7821, 0.7858], ["Zr", 0.6265, 0.6706, 0.7638], ["Be", 0.4709, 0.3077, 0.7331], ["O", 0.0008, 0.0011, 0.6705], ["Be", 0.8302, 0.4152, 0.6841], ["O", 0.3563, 0.1723, 0.9538], ["O", 0.3384, 0.1746, 0.6649], ["O", 0.7926, 0.811, 0.9072], ["O", 0.7678, 0.2212, 0.9136]]}, "definitions": "The barrier for holes is the channel's valence edge less the insulator's, and that for electrons is the insulator's conduction edge less the channel's. By our own rule, the glass's valence edge passes over one filled level for every 20 anions, which in oxides usually puts it 0.2 to 0.7 eV under the highest, and with nitrogen can put it further. Its conduction edge passes over up to as many empty levels that are spread over fewer than ten atoms.", "run_times": ["r²SCAN and HSE06 on the channel's crystal (4 atoms): 11 s on 16 vCPUs (Intel Xeon).", "melt, quench and vibrations of the glass with PET-MAD, 6 runs (98 atoms): 1,507 to 1,770 s each on 4 vCPUs (AMD EPYC).", "r²SCAN relaxation of the glass in the DFT code, 6 runs (98 atoms): 100 to 441 s each on 16 vCPUs (AMD EPYC, Intel Xeon).", "levels of the glass in the DFT code, once with HSE06 and twice with dielectric-dependent PBE0, 6 runs (98 atoms): 173 to 365 s each on 16 vCPUs (AMD EPYC, Intel Xeon).", "melt and quench of the insulator on the channel with PET-MAD, 10 runs (289 atoms): 825 to 2,373 s each on 16 vCPUs (AMD EPYC, Intel Xeon).", "r²SCAN relaxation of the stack in the DFT code, 10 runs (379 atoms): 349 to 1,138 s each on 16 vCPUs (AMD EPYC, Intel Xeon)."]}